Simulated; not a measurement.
{"formula": "ZrTa2", "space_group": "Fd-3m", "property": "orbital make-up of the electronic states", "method": {"name": "r²SCAN, with Löwdin's projections of the states", "program": "our DFT code", "known_error": "In our tests on 61 crystals, our DFT code and VASP agreed within 0.05 eV on a centre and 1 point on a share nine times in ten, but another choice of orbitals often changes a share by 10 to 60% of itself, and typically moves a centre by 0.1 eV, or by 0.3 for an early metal's d and 0.7 for a metal's p."}, "notes": ["Our DFT code projects the states on free atoms' orbitals, made orthogonal by Löwdin's method, and our own script averages over energy, so counts and shares are approximate.", "A shell's centre is the mean energy of the middle 80% of its filled states, over all its element's atoms, and its marks are the means around their 10% and 90% points. Its count includes its share of the bonds, so a formally empty shell has one too.", "Energies are from the Fermi level, and states are counted down to −17 eV. A shell may have gaps between its marks, so its centre is a mean and needn't be a level. Weight in a distant band can pull a mark far out, and the centre too.", "Densities of states are of both spins, and are converged to about 5%, except beside narrow peaks and in dips. Those at the Fermi level are averaged over about 0.1 eV, so beside a steep edge they take in its tail.", "The rest of the states lies in shells that aren't named, such as most elements' outer s, or in no orbital, as between the atoms. Most metals' empty p shells aren't projected on, so their neighbours' counts and shares take in part of that weight.", "These states are calculated without spin–orbit coupling, which would split Ta 5d."], "caution": "The crystal's structure or ground state is in some doubt; see the notes after the results.", "structure": {"origin_choice": 2, "cell": {"a": 7.861}, "sites": [["Zr", "8a", 0.125, 0.125, 0.125], ["Ta", "16d", 0.5, 0.5, 0.5]], "relaxed_in": "r²SCAN", "starting_structure": "a calculated one from the Open Quantum Materials Database"}, "values": {"filled_shells": {"Zr 4d": {"electrons_per_atom": 2.9, "centre_eV": -1.07, "lower_mark_eV": -3.2, "upper_mark_eV": -0.1}, "Ta 5d": {"electrons_per_atom": 4.1, "centre_eV": -1.4, "lower_mark_eV": -3.2, "upper_mark_eV": -0.2}}, "states_at_the_fermi_level_per_eV_per_atom": 1.88, "mean_states_per_eV_per_atom_in_ranges_from_the_fermi_level": {"−1.5 to 0 eV": 1.68, "−0.3 to 0 eV": 2.3, "0 to 0.3 eV": 1.39, "0 to 1.5 eV": 0.58}, "shares_at_the_fermi_level_percent": {"Ta 5d": 50, "Zr 4d": 35, "the rest": 14}, "states_at_the_fermi_level_per_eV_per_atom_of_its_element": {"Zr 4d": 1.99, "Ta 5d": 1.42}}, "ground_state": {"method": "r²SCAN", "program": "our DFT code", "energy_above_hull_meV_per_atom": 97, "magnetic_order": "ferromagnetic"}, "notes_on_the_results": {"notes": ["Within 1.5 eV of the Fermi level the density of states, per eV and atom and averaged over about 0.1 eV, is highest (2.34) at −0.20 eV. It stays above half of that from −1.28 to +0.23 eV. Within 1.5 eV of the Fermi level it is lowest (0.21) at +0.70 eV.", "The remaining notes are on the crystal's structure and ground state.", "Another structure of this formula, one built by analogy with a form of ZrV₂, in space group P6_3/mmc, lies 35 meV per atom below the crystal.", "DFT often gives a metal weak moments that the real one lacks, so this one's may not be real.", "Spin–orbit coupling takes the ground state's largest spin moment from 0.32 to 0.16 μB."]}, "run_times": {"this_property": ["Our DFT code, r²SCAN single point with density of states, 2 runs (6 atoms, 15×15×15 k-mesh for the density of states, spin-polarised): 18 s (12×12×12 k-mesh) and 22 s (8×8×8 k-mesh) on 16 vCPUs (Intel Xeon)."]}}